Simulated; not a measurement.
{"material": "amorphous SiO₂/largely crystalline HfO₂ with an oxide layer of C", "family": "dipole layers between amorphous silica and largely crystalline hafnia", "design": {"dopant": "C", "codopant": null, "share": 50}, "added_cations_1e14_per_cm2": {"C": 7.26}, "method": "Learned potentials made this structure. NEP89 quenched the two films, and PET-MAD relaxed them, and then, with every mass set to 25 u, melted the middle of the stack at 5000 K, held it at 3200 K for 4.5 ps, cooled it to 1400 K in 9 ps and then to 100 K, and relaxed it. r²SCAN at 500 eV (PAW, Γ point, dipole correction) then relaxed it for up to 12 steps, towards 0.12 eV/Å. Atoms tagged 0 stayed where the potentials put them, and those tagged 2 moved as one body. The undoped stacks' and crystalline oxides' values were calculated beforehand in the DFT code, with the same PAW files. A threshold shift is the vacuum step of a blank, which is the same stack with a layer of HfO₂, less this stack's. In trials with C alone, no chain of bonds joined the silica to the hafnia in 12 of 16 cells. The shift of such a cell is that of two separate faces with the oxide between them, and not of a bonded gate stack. About half of the carbon was free CO₂.", "check_against_measurements": "This method missed its check: for six elements, differences between mean shifts were 0.32 V off, where 0.25 was allowed and predicting no change gives 0.44. That supports a large change's direction, and not its size. The other quantities are unchecked. No measured shift was compared for C.", "limits": "There is no silicon channel, gate metal or fixed charge, and the layer was put at the interface by hand. The potentials have no explicit long-range electrostatics. PET-MAD's energies favour large dipoles more than r²SCAN's do, so it probably exaggerates differences between layers. The slab's free faces can set its gap. The melt's height is fixed by an assumed volume for each oxide, which the added thickness mostly repeats.", "note": "This is one small glass. Its step scatters from glass to glass by 0.6 to 1.2 V, depending on the layer, so only the mean of many is a prediction. A state's shares are as the DFT code divides it among the atoms, and another division would give other shares.", "zero_of_the_shifts": "The blank only adds HfO₂ to HfO₂, which should shift nothing, yet its vacuum step lies 0.26 ± 0.05 V from that of the stack with no layer, for an unknown cause. So the zero of these shifts is unsure by about that much, and those from the blank were mostly more negative than the measured ones.", "r2SCAN": {"vacuum_step_hafnia_less_silica_eV": -1.817, "slab_gap_eV": 2.61, "highest_filled_state_shares": {"Si": 0.01, "O": 0.96, "Hf": 0.0, "C": 0.04}, "lowest_empty_state_shares": {"Si": 0.0, "O": 0.4, "Hf": 0.6, "C": 0.0}, "threshold_shift_V": -0.488, "largest_force_left_eV_per_angstrom": 0.195, "dopants": {"C": {"effective_coordination_number": 2.19, "oxygen_bond_angstrom": 1.189, "share_of_its_oxygens_on_Si": 0.11, "share_of_its_oxygens_on_Hf": 0.33}}, "Si_O_Si_bridges": 45, "oxygens_on_one_Si": 6, "O_O_bonds": 0}, "structure_from_the_learned_potentials": {"cell_angstrom": [10.5, 10.5, 30.0], "elements": "Si O Si Si Si O O Si O O Si O O O O O Si O Si O O O O Si O Si Si O O O O Si O O O Si Si Si O O O Si Si Si Si O Si O O O O O O Si O O Si O O O O O O O O O Si O O Si O O Hf Hf O O O O Hf O Hf O O O O O O O Hf O O O O Hf Hf O O O Hf Hf O O Hf Hf O O O Hf O O O O O O O Hf Hf O Hf O O O O O O O O Hf O Hf O Hf Hf O O Hf O Hf O Hf O Hf Hf O C O O O O O C O O O C C C O O O C O O O C C O O", "tags": "000101000001100001110101011000110100001110110110101011000011010011101011212221211122111211212222122122212211221122212211112211121211211221221111111111111111111111111111", "positions_angstrom": [[4.517, 4.554, 6.031], [3.075, 4.313, 6.724], [4.161, 9.939, 6.048], [7.193, 4.127, 20.252], [8.043, 7.101, 6.114], [3.959, 0.337, 10.156], [4.951, 3.144, 5.375], [3.866, 0.668, 8.529], [1.1, 3.578, 8.391], [8.564, 9.489, 8.48], [5.426, 1.963, 6.392], [9.643, 10.159, 10.872], [3.408, 3.042, 14.259], [9.339, 2.092, 8.119], [1.422, 2.11, 6.284], [8.844, 5.83, 5.517], [1.598, 0.598, 6.864], [4.08, 4.282, 17.25], [2.896, 9.909, 11.042], [7.854, 8.027, 10.451], [9.036, 8.365, 6.176], [6.92, 5.371, 14.22], [6.899, 2.22, 6.957], [8.034, 5.579, 12.962], [2.257, 0.732, 8.343], [6.73, 6.887, 10.69], [9.082, 8.944, 9.91], [7.51, 6.721, 7.611], [4.508, 1.939, 7.746], [8.569, 0.456, 6.222], [1.232, 4.503, 12.101], [1.199, 7.621, 10.298], [5.689, 4.797, 7.138], [5.234, 7.49, 13.893], [2.621, 10.382, 5.829], [6.006, 6.187, 7.91], [9.541, 4.578, 6.233], [8.461, 1.982, 6.738], [0.929, 7.266, 11.911], [5.955, 6.13, 9.487], [10.318, 7.932, 9.559], [9.264, 9.726, 7.012], [6.728, 7.031, 14.326], [1.91, 5.936, 11.729], [1.624, 3.633, 6.838], [2.256, 8.808, 10.03], [0.069, 0.483, 11.981], [5.227, 0.574, 5.577], [8.082, 7.215, 13.391], [0.638, 4.596, 5.974], [1.657, 0.267, 11.643], [5.017, 7.252, 7.189], [5.269, 1.175, 13.034], [4.353, 7.636, 12.509], [9.304, 4.631, 7.866], [4.519, 5.859, 5.04], [5.155, 7.275, 5.563], [0.322, 10.137, 7.057], [9.461, 2.176, 19.149], [3.593, 9.061, 12.274], [6.736, 7.377, 5.179], [7.343, 5.625, 11.508], [4.384, 8.617, 5.142], [4.37, 9.854, 7.688], [0.152, 8.856, 17.308], [9.792, 3.798, 10.306], [10.297, 3.706, 11.847], [8.979, 3.137, 5.716], [3.336, 6.329, 12.444], [10.008, 3.449, 8.751], [10.421, 2.117, 12.091], [9.249, 4.511, 12.858], [3.71, 2.844, 23.44], [1.962, 6.308, 20.75], [8.954, 1.433, 22.954], [3.712, 1.471, 24.914], [1.963, 3.962, 23.138], [1.966, 7.64, 19.279], [0.212, 2.847, 23.435], [7.17, 2.662, 21.006], [5.402, 1.11, 20.769], [3.808, 2.553, 21.256], [5.459, 1.433, 22.954], [3.708, 6.731, 24.885], [9.089, 10.244, 15.348], [0.201, 7.757, 21.26], [7.201, 0.086, 21.015], [1.965, 9.218, 23.126], [5.392, 6.382, 20.85], [5.561, 10.12, 19.326], [7.211, 4.292, 24.958], [0.191, 5.24, 20.975], [3.707, 4.289, 24.96], [0.214, 8.101, 23.406], [5.459, 5.44, 24.524], [8.959, 3.958, 23.143], [8.963, 10.059, 19.315], [3.717, 9.527, 24.944], [8.964, 0.177, 24.532], [0.183, 8.97, 19.622], [5.459, 3.959, 23.148], [0.213, 4.292, 24.953], [7.214, 8.098, 23.41], [3.644, 3.63, 19.541], [0.21, 6.731, 24.878], [5.456, 6.686, 22.932], [3.701, 7.727, 21.271], [8.976, 6.347, 20.866], [5.468, 9.216, 23.129], [1.963, 6.691, 22.928], [1.863, 10.113, 19.358], [3.717, 5.213, 20.882], [7.208, 1.473, 24.915], [0.215, 9.529, 24.944], [0.213, 1.472, 24.905], [9.01, 1.088, 20.728], [3.715, 8.099, 23.408], [7.208, 6.732, 24.886], [5.214, 0.311, 17.463], [3.728, 10.464, 21.002], [5.764, 4.486, 19.548], [5.438, 7.608, 19.311], [8.955, 6.688, 22.928], [7.217, 9.528, 24.949], [8.63, 4.582, 19.591], [1.936, 4.825, 19.183], [0.174, 10.462, 21.12], [1.962, 5.44, 24.516], [8.935, 7.566, 19.312], [7.208, 2.845, 23.441], [0.235, 2.537, 21.35], [7.282, 8.936, 19.626], [8.96, 5.439, 24.519], [1.954, 2.392, 19.382], [7.214, 7.806, 21.288], [5.466, 0.177, 24.533], [1.967, 1.435, 22.952], [0.223, 3.614, 19.678], [8.963, 9.216, 23.127], [1.966, 0.177, 24.53], [5.849, 9.706, 15.58], [1.935, 1.019, 20.846], [3.608, 8.955, 19.511], [3.803, 9.586, 17.568], [0.592, 4.499, 16.204], [6.998, 7.753, 15.806], [4.832, 1.931, 18.85], [6.899, 1.697, 16.503], [6.182, 2.435, 11.314], [8.941, 2.685, 16.055], [7.952, 2.141, 16.252], [5.5, 7.629, 11.398], [1.25, 3.547, 16.326], [6.896, 9.292, 17.424], [3.711, 2.238, 15.02], [5.744, 1.792, 12.172], [6.586, 8.934, 16.221], [1.495, 9.517, 15.541], [10.272, 10.361, 13.457], [8.277, 0.907, 13.621], [3.756, 5.196, 16.599], [10.457, 5.461, 16.125], [1.956, 6.166, 10.079], [3.437, 6.077, 15.939], [9.119, 0.192, 14.187], [0.789, 9.217, 16.392], [4.01, 1.462, 15.839], [7.171, 5.314, 21.387]]}, "structure_after_r2SCAN": {"cell_angstrom": [10.5, 10.5, 30.0], "elements": "Si O Si Si Si O O Si O O Si O O O O O Si O Si O O O O Si O Si Si O O O O Si O O O Si Si Si O O O Si Si Si Si O Si O O O O O O Si O O Si O O O O O O O O O Si O O Si O O Hf Hf O O O O Hf O Hf O O O O O O O Hf O O O O Hf Hf O O O Hf Hf O O Hf Hf O O O Hf O O O O O O O Hf Hf O Hf O O O O O O O O Hf O Hf O Hf Hf O O Hf O Hf O Hf O Hf Hf O C O O O O O C O O O C C C O O O C O O O C C O O", "tags": "000101000001100001110101011000110100001110110110101011000011010011101011212221211122111211212222122122212211221122212211112211121211211221221111111111111111111111111111", "positions_angstrom": [[4.517, 4.554, 6.031], [3.075, 4.313, 6.724], [4.161, 9.939, 6.048], [7.313, 3.27, 20.32], [8.043, 7.101, 6.114], [3.98, 0.287, 10.14], [4.951, 3.144, 5.375], [3.866, 0.668, 8.529], [1.1, 3.578, 8.391], [8.564, 9.489, 8.48], [5.426, 1.963, 6.392], [9.688, 10.065, 10.896], [3.177, 2.28, 14.518], [9.339, 2.092, 8.119], [1.422, 2.11, 6.284], [8.844, 5.83, 5.517], [1.598, 0.598, 6.864], [4.058, 3.613, 17.332], [2.952, 9.805, 11.004], [7.907, 7.978, 10.434], [9.036, 8.365, 6.176], [6.762, 5.0, 13.927], [6.899, 2.22, 6.957], [8.005, 5.333, 12.844], [2.257, 0.732, 8.343], [6.818, 6.81, 10.66], [9.119, 8.904, 9.886], [7.51, 6.721, 7.611], [4.508, 1.939, 7.746], [8.569, 0.456, 6.222], [1.238, 4.41, 12.045], [1.225, 7.548, 10.217], [5.689, 4.797, 7.138], [5.136, 7.215, 13.921], [2.621, 10.382, 5.829], [6.006, 6.187, 7.91], [9.541, 4.578, 6.233], [8.461, 1.982, 6.738], [0.954, 7.178, 11.825], [5.932, 6.138, 9.483], [10.353, 7.908, 9.48], [9.264, 9.726, 7.012], [6.605, 6.622, 14.252], [1.903, 5.831, 11.626], [1.624, 3.633, 6.838], [2.319, 8.709, 9.978], [0.139, 0.349, 12.014], [5.227, 0.574, 5.577], [7.996, 6.918, 13.412], [0.638, 4.596, 5.974], [1.718, 0.145, 11.622], [5.017, 7.252, 7.189], [5.574, 1.103, 13.221], [4.375, 7.475, 12.478], [9.304, 4.631, 7.866], [4.519, 5.859, 5.04], [5.155, 7.275, 5.563], [0.322, 10.137, 7.057], [9.58, 1.317, 19.228], [3.671, 8.925, 12.207], [6.736, 7.377, 5.179], [7.516, 5.5, 11.322], [4.384, 8.617, 5.142], [4.37, 9.854, 7.688], [0.29, 8.198, 17.33], [9.794, 3.706, 10.313], [10.326, 3.565, 11.834], [8.979, 3.137, 5.716], [3.348, 6.198, 12.302], [10.008, 3.449, 8.751], [10.472, 1.985, 12.092], [9.261, 4.321, 12.848], [3.838, 1.946, 23.509], [2.086, 5.451, 20.815], [9.082, 0.536, 23.024], [3.84, 0.574, 24.983], [2.091, 3.064, 23.207], [2.095, 6.79, 19.337], [0.34, 1.95, 23.504], [7.288, 1.804, 21.073], [5.532, 0.25, 20.859], [3.922, 1.683, 21.339], [5.587, 0.536, 23.023], [3.836, 5.834, 24.954], [9.435, 9.924, 15.47], [0.33, 6.881, 21.319], [7.333, -0.787, 21.112], [2.093, 8.321, 23.195], [5.523, 5.522, 20.914], [5.702, 9.293, 19.414], [7.339, 3.395, 25.028], [0.309, 4.367, 21.034], [3.835, 3.392, 25.029], [0.342, 7.204, 23.475], [5.587, 4.542, 24.593], [9.087, 3.061, 23.212], [9.09, 9.202, 19.394], [3.845, 8.63, 25.013], [9.092, -0.72, 24.601], [0.314, 8.121, 19.686], [5.587, 3.062, 23.217], [0.341, 3.394, 25.022], [7.342, 7.201, 23.479], [3.769, 2.789, 19.636], [0.338, 5.834, 24.947], [5.584, 5.789, 23.001], [3.83, 6.864, 21.33], [9.1, 5.478, 20.926], [5.596, 8.319, 23.198], [2.091, 5.794, 22.997], [1.994, 9.268, 19.422], [3.848, 4.354, 20.981], [7.336, 0.576, 24.985], [0.343, 8.632, 25.013], [0.341, 0.575, 24.974], [9.141, 0.219, 20.8], [3.843, 7.202, 23.477], [7.336, 5.834, 24.956], [5.361, -0.443, 17.576], [3.856, 9.599, 21.064], [5.884, 3.647, 19.622], [5.559, 6.762, 19.374], [9.083, 5.791, 22.998], [7.345, 8.631, 25.018], [8.74, 3.729, 19.651], [2.075, 3.988, 19.28], [0.308, 9.587, 21.183], [2.09, 4.542, 24.586], [9.072, 6.708, 19.374], [7.336, 1.948, 23.51], [0.362, 1.663, 21.408], [7.409, 8.086, 19.701], [9.088, 4.542, 24.588], [2.085, 1.542, 19.448], [7.339, 6.925, 21.344], [5.594, -0.72, 24.602], [2.095, 0.538, 23.022], [0.352, 2.754, 19.732], [9.091, 8.319, 23.196], [2.094, -0.72, 24.599], [6.067, 9.131, 15.687], [2.065, 0.16, 20.909], [3.74, 8.112, 19.56], [3.961, 8.814, 17.644], [0.188, 4.67, 16.057], [6.919, 7.042, 15.834], [4.96, 1.122, 18.953], [7.265, 0.884, 17.024], [7.016, 2.112, 11.704], [9.089, 2.143, 16.355], [8.223, 1.445, 16.645], [5.647, 7.478, 11.515], [0.909, 3.817, 16.388], [7.026, 8.481, 17.522], [3.699, 1.552, 15.237], [6.321, 1.594, 12.475], [6.683, 8.237, 16.309], [1.62, 8.819, 15.532], [10.45, 10.197, 13.484], [8.419, 0.618, 13.859], [3.678, 4.639, 16.901], [9.981, 5.529, 15.742], [1.93, 6.071, 9.979], [3.343, 5.638, 16.446], [9.332, -0.071, 14.335], [0.918, 8.558, 16.403], [4.219, 0.838, 16.002], [7.3, 4.437, 21.474]]}, "run_times": ["melt and quench of 2 cells with the learned potential PET-MAD, 64 runs (168 atoms): 2,936 to 5,599 s each on 4 vCPUs (AMD EPYC).", "r²SCAN relaxation, 125 runs (168 atoms): 223 to 1,000 s each on 16 vCPUs (AMD EPYC, Intel Xeon).", "HSE06 single point, 3 runs (168 atoms): 396 to 629 s each on 16 vCPUs (AMD EPYC).", "r²SCAN relaxation (168 atoms): 431 s on 16 vCPUs (AMD EPYC)."]}